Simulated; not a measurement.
{"material": "amorphous Sc₀.₈Ta₀.₂O₁.₇ on Ge", "family": "amorphous insulators on silicon, germanium and other cubic channels", "design": {"channel": "Ge", "host": "Sc", "guest": "Ta", "share": 0.2, "nitrogen": 0}, "what": "one periodic stack of amorphous Sc₀.₈Ta₀.₂O₁.₇ and Ge(001), with two interfaces", "formula": "Sc37Ta9Ge88O94", "method": "A stack is periodic, with two abrupt interfaces on Ge(001), and has no native oxide, interlayer, hydrogen or fixed charge. The insulator has just enough extra anions to take the electrons of the faces' cut bonds. The insulator was melted and quenched between the faces by the learned potential PET-MAD, with every mass set to 25 u, under restraints that keep the channel whole, its back bonds free of anions, the anions apart and the film unpolarised. Then r²SCAN relaxed it for up to about eight steps at one k-point, with the channel's inner planes held, and lined up the two sides by the potentials at their atoms. The insulator's edges are medians over 6 cells of the glass alone, which PET-MAD quenched and r²SCAN relaxed. They are from PBE0 with 1/ε∞ of exact exchange, in one snapshot of PET-MAD's zero-point and 300 K vibrations. The channel's edges are HSE06's at r²SCAN's lattice, with the valence edge raised as spin–orbit coupling raises r²SCAN's. The code is our DFT code, but for the channel's lattice and spin–orbit shift and the glass's ε∞, which are VASP's.", "check_against_measurements": {"summary": "This method failed its check, against internal photoemission from one group on 12 channels and photoemission from seven groups on silicon. Between channels, a change in the insulator's conduction edge over the channel's valence edge was 0.68 eV off (root mean square), where 0.5 was allowed and predicting no change gives 0.70. A change of insulator was 0.69 eV off for electrons, against 0.64, and 0.87 for holes, against 0.92. Without silica, both were about twice as far off as predicting no change. Against internal photoemission, the conduction edges of insulators other than silica lay 0.5 eV too low on silicon, on average, and 0.5 eV too high on germanium. Barriers for holes were 0.7 eV too high on average, and Al₂O₃'s and HfO₂'s on silicon 0.9 to 2.3 eV too high. Nine of the alloy channels weren't compared, SiGe among them. The channel's gap, which the barrier for electrons subtracts, is unchecked, as are the density, the permittivity and the bonds.", "properties": {}}, "caveats": ["The potential feels no long-range field, and it sets where the ions near the interface end up, and so the interface's dipole. Melting eight pairs again in r²SCAN moved their mean barriers by up to 0.7 eV, and the standard errors leave that out.", "A stack has a gap if r²SCAN gives it over 0.3 eV at its one k-point. The others are averaged in, and the mean is unsound if they are the majority.", "By our own rule, a cell is partly crystallised if its cations' strongest Bragg peak is over half a perfect crystal's. Glassy ones have 0.15 to 0.4 of it, and some lie between.", "The hybrid's gaps of these glasses can miss those of real films by about 2 eV either way. Silica's is 9.9 eV against a measured 8.9 (Afanas'ev and Stesmans, 2000)."], "this_stack": {"electron_barrier_ev": 2.597, "hole_barrier_ev": 2.561, "r2scan_gap_at_one_k_point_ev": 0.387}, "mean_of_all_stacks": {"electron_barrier_ev": 2.511, "hole_barrier_ev": 2.648, "percent_with_a_gap": 90.0}, "partly_crystallised": false, "strongest_bragg_peak_of_the_cations": 0.193, "mean_atom_of_the_channel_faces": {"bonds_to_insulator_anions": 1.938, "bonds_to_insulator_cations": 0.0, "bonds_along_the_face": 0.0, "share_with_under_four_bonds": 0.062}, "largest_force_left_ev_angstrom": 0.855, "quench_ps": 13.8, "structure_from_learned_potential": {"lattice_angstrom": [[11.361, 0.0, 0.0], [0.0, 11.361, 0.0], [0.0, 0.0, 30.732]], "sites_fractional": [["Ge", 0.9961, 0.9658, 0.4584], ["Ge", 0.2542, 0.2811, 0.4663], ["Ge", 0.9866, 0.4755, 0.4651], ["Ge", 0.2676, 0.7703, 0.4576], ["Ge", 0.4697, 0.9905, 0.4653], ["Ge", 0.7806, 0.2517, 0.4578], ["Ge", 0.4816, 0.4734, 0.4723], ["Ge", 0.7631, 0.7756, 0.4625], ["Ge", 0.1289, 0.3857, 0.4142], ["Ge", 0.3644, 0.1337, 0.4197], ["Ge", 0.1293, 0.866, 0.4092], ["Ge", 0.3824, 0.6171, 0.4205], ["Ge", 0.6262, 0.3723, 0.4213], ["Ge", 0.892, 0.1185, 0.4131], ["Ge", 0.6207, 0.8862, 0.4187], ["Ge", 0.8745, 0.6251, 0.4206], ["Ge", 0.0084, 0.2532, 0.3692], ["Ge", 0.2511, 0.0061, 0.3696], ["Ge", 0.9955, 0.7414, 0.3692], ["Ge", 0.2549, 0.5062, 0.3699], ["Ge", 0.4995, 0.2495, 0.3728], ["Ge", 0.7508, 0.0015, 0.3705], ["Ge", 0.5024, 0.75, 0.3728], ["Ge", 0.7476, 0.5008, 0.373], ["Ge", 0.125, 0.125, 0.3235], ["Ge", 0.375, 0.375, 0.3235], ["Ge", 0.125, 0.625, 0.3235], ["Ge", 0.375, 0.875, 0.3235], ["Ge", 0.625, 0.125, 0.3235], ["Ge", 0.875, 0.375, 0.3235], ["Ge", 0.625, 0.625, 0.3235], ["Ge", 0.875, 0.875, 0.3235], ["Ge", 0.0, 0.0, 0.2773], ["Ge", 0.25, 0.25, 0.2773], ["Ge", 0.0, 0.5, 0.2773], ["Ge", 0.25, 0.75, 0.2773], ["Ge", 0.5, 0.0, 0.2773], ["Ge", 0.75, 0.25, 0.2773], ["Ge", 0.5, 0.5, 0.2773], ["Ge", 0.75, 0.75, 0.2773], ["Ge", 0.125, 0.375, 0.231], ["Ge", 0.375, 0.125, 0.231], ["Ge", 0.125, 0.875, 0.231], ["Ge", 0.375, 0.625, 0.231], ["Ge", 0.625, 0.375, 0.231], ["Ge", 0.875, 0.125, 0.231], ["Ge", 0.625, 0.875, 0.231], ["Ge", 0.875, 0.625, 0.231], ["Ge", 0.0, 0.25, 0.1848], ["Ge", 0.25, 0.0, 0.1848], ["Ge", 0.0, 0.75, 0.1848], ["Ge", 0.25, 0.5, 0.1848], ["Ge", 0.5, 0.25, 0.1848], ["Ge", 0.75, 0.0, 0.1848], ["Ge", 0.5, 0.75, 0.1848], ["Ge", 0.75, 0.5, 0.1848], ["Ge", 0.125, 0.125, 0.1386], ["Ge", 0.375, 0.375, 0.1386], ["Ge", 0.125, 0.625, 0.1386], ["Ge", 0.375, 0.875, 0.1386], ["Ge", 0.625, 0.125, 0.1386], ["Ge", 0.875, 0.375, 0.1386], ["Ge", 0.625, 0.625, 0.1386], ["Ge", 0.875, 0.875, 0.1386], ["Ge", 0.9927, 0.0088, 0.0919], ["Ge", 0.2463, 0.2631, 0.0918], ["Ge", 0.9976, 0.5015, 0.0923], ["Ge", 0.2526, 0.7516, 0.0898], ["Ge", 0.5011, 0.003, 0.0898], ["Ge", 0.7485, 0.2512, 0.088], ["Ge", 0.4855, 0.5088, 0.0894], ["Ge", 0.7425, 0.7597, 0.0944], ["Ge", 0.1236, 0.3898, 0.0424], ["Ge", 0.3802, 0.1456, 0.0483], ["Ge", 0.1251, 0.8864, 0.0497], ["Ge", 0.3704, 0.6386, 0.0346], ["Ge", 0.6112, 0.3821, 0.0461], ["Ge", 0.8749, 0.1244, 0.038], ["Ge", 0.6412, 0.8895, 0.0428], ["Ge", 0.8697, 0.6352, 0.0528], ["Ge", 0.0326, 0.2393, 0.995], ["Ge", 0.2382, 0.033, 0.0086], ["Ge", 0.9936, 0.7602, 0.0079], ["Ge", 0.1963, 0.5496, 0.9881], ["Ge", 0.4906, 0.2659, 0.9928], ["Ge", 0.7877, 0.9696, 0.9832], ["Ge", 0.5397, 0.7467, 0.9927], ["Ge", 0.7296, 0.5277, 0.0088], ["Ta", 0.6541, 0.9107, 0.6264], ["Sc", 0.8949, 0.8418, 0.8548], ["O", 0.8461, 0.004, 0.831], ["O", 0.8056, 0.8349, 0.6413], ["Sc", 0.8406, 0.3816, 0.9205], ["Ta", 0.1363, 0.8427, 0.5536], ["O", 0.1856, 0.7418, 0.7508], ["O", 0.8461, 0.6978, 0.8155], ["O", 0.3233, 0.6436, 0.6731], ["Sc", 0.906, 0.1689, 0.8552], ["O", 0.898, 0.8531, 0.9781], ["O", 0.3728, 0.3681, 0.4915], ["O", 0.5676, 0.6586, 0.8639], ["O", 0.6082, 0.2969, 0.5796], ["O", 0.4264, 0.8887, 0.8625], ["O", 0.4836, 0.0515, 0.5168], ["Sc", 0.3909, 0.3309, 0.8869], ["Sc", 0.9256, 0.5092, 0.7003], ["O", 0.9739, 0.8581, 0.5763], ["O", 0.8266, 0.1024, 0.7455], ["O", 0.2489, 0.9186, 0.6817], ["O", 0.8547, 0.413, 0.7504], ["O", 0.7989, 0.6603, 0.7182], ["Sc", 0.129, 0.6767, 0.899], ["Sc", 0.1096, 0.3922, 0.894], ["O", 0.3737, 0.8698, 0.4781], ["Sc", 0.459, 0.3959, 0.5756], ["Ta", 0.3458, 0.8847, 0.9199], ["O", 0.4841, 0.4323, 0.841], ["O", 0.864, 0.3546, 0.5768], ["O", 0.7554, 0.7742, 0.8856], ["O", 0.5713, 0.5287, 0.6131], ["O", 0.4359, 0.9316, 0.7307], ["Sc", 0.3877, 0.0325, 0.6784], ["Ta", 0.2597, 0.3011, 0.6293], ["O", 0.7503, 0.4577, 0.8256], ["O", 0.7185, 0.1914, 0.837], ["O", 0.9503, 0.2414, 0.7985], ["O", 0.7567, 0.4793, 0.6744], ["O", 0.9884, 0.9109, 0.7192], ["O", 0.5145, 0.2183, 0.8708], ["Sc", 0.688, 0.6546, 0.6608], ["Sc", 0.4724, 0.2437, 0.7525], ["Ta", 0.6315, 0.343, 0.8354], ["Sc", 0.4686, 0.6075, 0.8117], ["O", 0.447, 0.3344, 0.6414], ["O", 0.3451, 0.2345, 0.5783], ["O", 0.6392, 0.6297, 0.9785], ["O", 0.2499, 0.9463, 0.5715], ["Sc", 0.6249, 0.769, 0.7463], ["O", 0.8638, 0.8916, 0.4822], ["O", 0.8943, 0.3474, 0.4799], ["Sc", 0.9728, 0.0169, 0.7796], ["Sc", 0.917, 0.7598, 0.7545], ["O", 0.6204, 0.331, 0.7724], ["O", 0.013, 0.8547, 0.8026], ["Sc", 0.7024, 0.0328, 0.7927], ["O", 0.7084, 0.709, 0.5084], ["O", 0.1533, 0.2383, 0.5053], ["O", 0.2121, 0.737, 0.841], ["O", 0.4893, 0.0305, 0.6209], ["Sc", 0.9411, 0.2424, 0.63], ["O", 0.9741, 0.346, 0.6805], ["O", 0.5889, 0.7883, 0.591], ["O", 0.036, 0.8199, 0.8893], ["O", 0.2939, 0.5444, 0.787], ["O", 0.2751, 0.7432, 0.9272], ["Sc", 0.9556, 0.4323, 0.8061], ["Sc", 0.1531, 0.2166, 0.8022], ["O", 0.085, 0.5453, 0.8502], ["O", 0.6313, 0.6143, 0.7861], ["O", 0.0174, 0.3179, 0.9459], ["O", 0.4072, 0.3322, 0.9517], ["Sc", 0.5938, 0.8402, 0.8799], ["O", 0.7553, 0.2482, 0.6382], ["O", 0.4943, 0.162, 0.6982], ["Sc", 0.7325, 0.4225, 0.6138], ["O", 0.7859, 0.6161, 0.5995], ["O", 0.2, 0.5095, 0.932], ["O", 0.3003, 0.4679, 0.6005], ["O", 0.7382, 0.1659, 0.5019], ["O", 0.6031, 0.8129, 0.6784], ["O", 0.6819, 0.0385, 0.6666], ["O", 0.4367, 0.7563, 0.7752], ["Sc", 0.5859, 0.1928, 0.6444], ["O", 0.018, 0.6089, 0.656], ["O", 0.6079, 0.8798, 0.8086], ["O", 0.822, 0.5508, 0.8961], ["Sc", 0.1099, 0.0279, 0.6914], ["Ta", 0.7354, 0.624, 0.8533], ["Sc", 0.753, 0.2014, 0.5644], ["Sc", 0.6856, 0.4879, 0.7417], ["O", 0.1368, 0.7156, 0.5933], ["O", 0.9608, 0.0948, 0.6651], ["O", 0.5262, 0.5185, 0.5251], ["O", 0.9307, 0.1447, 0.565], ["O", 0.82, 0.1831, 0.9151], ["O", 0.7295, 0.0096, 0.5793], ["O", 0.2507, 0.1552, 0.6615], ["Ta", 0.6541, 0.1633, 0.9062], ["Sc", 0.9331, 0.2473, 0.7336], ["O", 0.7682, 0.8824, 0.7492], ["O", 0.1077, 0.2999, 0.6018], ["O", 0.6419, 0.0073, 0.8924], ["O", 0.0791, 0.6605, 0.9735], ["O", 0.3442, 0.9609, 0.9756], ["Ta", 0.4381, 0.9373, 0.7945], ["Sc", 0.322, 0.7827, 0.7157], ["O", 0.6737, 0.3506, 0.8985], ["O", 0.0846, 0.1272, 0.7445], ["O", 0.058, 0.9714, 0.5116], ["O", 0.819, 0.4327, 0.9801], ["Sc", 0.0227, 0.3147, 0.5408], ["Sc", 0.6328, 0.6442, 0.5605], ["Sc", 0.2621, 0.4038, 0.7428], ["O", 0.048, 0.4805, 0.5167], ["O", 0.0656, 0.0781, 0.8357], ["Sc", 0.1539, 0.9189, 0.8445], ["O", 0.1811, 0.7494, 0.5052], ["O", 0.23, 0.9789, 0.8982], ["O", 0.011, 0.595, 0.7643], ["O", 0.1077, 0.3791, 0.7756], ["Sc", 0.8335, 0.984, 0.6951], ["O", 0.1433, 0.1318, 0.9801], ["O", 0.3039, 0.2487, 0.7697], ["Sc", 0.1955, 0.5813, 0.6358], ["Sc", 0.8848, 0.9852, 0.5468], ["Ta", 0.1587, 0.6353, 0.7962], ["O", 0.5211, 0.0839, 0.7889], ["Sc", 0.9326, 0.7139, 0.6143], ["O", 0.9533, 0.3499, 0.8676], ["Sc", 0.3844, 0.0648, 0.5678], ["O", 0.2287, 0.2981, 0.8638], ["O", 0.4349, 0.4108, 0.7274], ["O", 0.5706, 0.5943, 0.7042], ["Sc", 0.4444, 0.5016, 0.6712], ["O", 0.5124, 0.8167, 0.9412], ["O", 0.2279, 0.4159, 0.6766], ["O", 0.2805, 0.9774, 0.8017], ["O", 0.5897, 0.1714, 0.9633]]}, "structure_after_r2scan": {"lattice_angstrom": [[11.361, 0.0, 0.0], [0.0, 11.361, 0.0], [0.0, 0.0, 30.732]], "sites_fractional": [["Ge", 0.9883, 0.9481, 0.4685], ["Ge", 0.2469, 0.2706, 0.4641], ["Ge", 0.9861, 0.4746, 0.465], ["Ge", 0.268, 0.7612, 0.4556], ["Ge", 0.4687, 0.9818, 0.4637], ["Ge", 0.7804, 0.256, 0.4561], ["Ge", 0.48, 0.4556, 0.4715], ["Ge", 0.7564, 0.763, 0.464], ["Ge", 0.1256, 0.3827, 0.414], ["Ge", 0.3624, 0.1251, 0.4195], ["Ge", 0.1229, 0.8649, 0.4131], ["Ge", 0.3846, 0.6098, 0.4207], ["Ge", 0.6255, 0.3685, 0.4187], ["Ge", 0.8936, 0.1103, 0.4185], ["Ge", 0.6217, 0.8797, 0.4191], ["Ge", 0.8724, 0.6226, 0.4206], ["Ge", 0.0045, 0.247, 0.3702], ["Ge", 0.2457, 0.0013, 0.3699], ["Ge", 0.9945, 0.7413, 0.3696], ["Ge", 0.2535, 0.5033, 0.3695], ["Ge", 0.4959, 0.2455, 0.3718], ["Ge", 0.7521, 0.9994, 0.3715], ["Ge", 0.5018, 0.747, 0.3722], ["Ge", 0.7466, 0.4999, 0.3717], ["Ge", 0.125, 0.125, 0.3235], ["Ge", 0.375, 0.375, 0.3235], ["Ge", 0.125, 0.625, 0.3235], ["Ge", 0.375, 0.875, 0.3235], ["Ge", 0.625, 0.125, 0.3235], ["Ge", 0.875, 0.375, 0.3235], ["Ge", 0.625, 0.625, 0.3235], ["Ge", 0.875, 0.875, 0.3235], ["Ge", 0.0, 0.0, 0.2773], ["Ge", 0.25, 0.25, 0.2773], ["Ge", 0.0, 0.5, 0.2773], ["Ge", 0.25, 0.75, 0.2773], ["Ge", 0.5, 0.0, 0.2773], ["Ge", 0.75, 0.25, 0.2773], ["Ge", 0.5, 0.5, 0.2773], ["Ge", 0.75, 0.75, 0.2773], ["Ge", 0.125, 0.375, 0.231], ["Ge", 0.375, 0.125, 0.231], ["Ge", 0.125, 0.875, 0.231], ["Ge", 0.375, 0.625, 0.231], ["Ge", 0.625, 0.375, 0.231], ["Ge", 0.875, 0.125, 0.231], ["Ge", 0.625, 0.875, 0.231], ["Ge", 0.875, 0.625, 0.231], ["Ge", 0.0, 0.25, 0.1848], ["Ge", 0.25, 0.0, 0.1848], ["Ge", 0.0, 0.75, 0.1848], ["Ge", 0.25, 0.5, 0.1848], ["Ge", 0.5, 0.25, 0.1848], ["Ge", 0.75, 0.0, 0.1848], ["Ge", 0.5, 0.75, 0.1848], ["Ge", 0.75, 0.5, 0.1848], ["Ge", 0.125, 0.125, 0.1386], ["Ge", 0.375, 0.375, 0.1386], ["Ge", 0.125, 0.625, 0.1386], ["Ge", 0.375, 0.875, 0.1386], ["Ge", 0.625, 0.125, 0.1386], ["Ge", 0.875, 0.375, 0.1386], ["Ge", 0.625, 0.625, 0.1386], ["Ge", 0.875, 0.875, 0.1386], ["Ge", 0.997, 0.0018, 0.0919], ["Ge", 0.2498, 0.2592, 0.0917], ["Ge", 0.9989, 0.4982, 0.0927], ["Ge", 0.2538, 0.7484, 0.0901], ["Ge", 0.5, 0.0019, 0.0907], ["Ge", 0.7458, 0.2512, 0.0893], ["Ge", 0.4863, 0.5031, 0.0893], ["Ge", 0.7469, 0.7544, 0.0938], ["Ge", 0.1231, 0.3829, 0.0426], ["Ge", 0.3787, 0.1368, 0.0472], ["Ge", 0.1266, 0.8784, 0.048], ["Ge", 0.3628, 0.6255, 0.0345], ["Ge", 0.6081, 0.3729, 0.0454], ["Ge", 0.8835, 0.1346, 0.0408], ["Ge", 0.6191, 0.8676, 0.0426], ["Ge", 0.8664, 0.6233, 0.0512], ["Ge", 0.0382, 0.2321, 0.9948], ["Ge", 0.2392, 0.0233, 0.007], ["Ge", 0.9928, 0.7489, 0.0088], ["Ge", 0.1896, 0.5368, 0.9869], ["Ge", 0.4955, 0.2475, 0.9925], ["Ge", 0.7952, 0.9562, 0.0088], ["Ge", 0.5298, 0.719, 0.9921], ["Ge", 0.7296, 0.5106, 0.0073], ["Ta", 0.6447, 0.891, 0.6186], ["Sc", 0.8857, 0.811, 0.8508], ["O", 0.8406, 0.9741, 0.8291], ["O", 0.8174, 0.8442, 0.6249], ["Sc", 0.838, 0.3545, 0.9191], ["Ta", 0.1584, 0.8003, 0.5572], ["O", 0.1608, 0.6872, 0.751], ["O", 0.8419, 0.664, 0.8128], ["O", 0.3189, 0.6043, 0.6797], ["Sc", 0.9018, 0.1368, 0.853], ["O", 0.89, 0.8547, 0.9837], ["O", 0.3662, 0.3551, 0.4885], ["O", 0.5653, 0.623, 0.8629], ["O", 0.618, 0.2563, 0.5874], ["O", 0.423, 0.8605, 0.8628], ["O", 0.4844, 0.0397, 0.5157], ["Sc", 0.3862, 0.2925, 0.887], ["Sc", 0.9191, 0.4818, 0.7004], ["O", 0.0055, 0.7899, 0.5845], ["O", 0.806, 0.0582, 0.7437], ["O", 0.2465, 0.884, 0.6889], ["O", 0.8308, 0.3806, 0.7475], ["O", 0.8405, 0.6573, 0.6933], ["Sc", 0.1182, 0.6501, 0.8968], ["Sc", 0.103, 0.3657, 0.8918], ["O", 0.3709, 0.8631, 0.4769], ["Sc", 0.4667, 0.3615, 0.5776], ["Ta", 0.3356, 0.8619, 0.9187], ["O", 0.4799, 0.3917, 0.8413], ["O", 0.8656, 0.3121, 0.5788], ["O", 0.7513, 0.7399, 0.8836], ["O", 0.5698, 0.49, 0.6139], ["O", 0.4545, 0.8748, 0.7301], ["Sc", 0.3914, 0.983, 0.6787], ["Ta", 0.2647, 0.2637, 0.6304], ["O", 0.7415, 0.4202, 0.826], ["O", 0.7125, 0.1506, 0.8396], ["O", 0.9422, 0.2103, 0.7902], ["O", 0.7373, 0.4611, 0.6781], ["O", 0.9805, 0.8811, 0.7162], ["O", 0.5121, 0.1791, 0.8737], ["Sc", 0.6693, 0.6286, 0.6558], ["Sc", 0.4702, 0.198, 0.7539], ["Ta", 0.6267, 0.3032, 0.837], ["Sc", 0.4678, 0.5683, 0.8115], ["O", 0.4495, 0.2957, 0.6442], ["O", 0.35, 0.2089, 0.5778], ["O", 0.639, 0.6138, 0.9776], ["O", 0.2544, 0.9252, 0.5716], ["Sc", 0.603, 0.7453, 0.7418], ["O", 0.8556, 0.8704, 0.4883], ["O", 0.8916, 0.3503, 0.4804], ["Sc", 0.9644, 0.9933, 0.7755], ["Sc", 0.919, 0.7298, 0.7508], ["O", 0.6193, 0.2786, 0.7746], ["O", 0.0029, 0.8314, 0.7991], ["Sc", 0.6953, 0.9948, 0.7925], ["O", 0.6967, 0.6891, 0.508], ["O", 0.1441, 0.2346, 0.5042], ["O", 0.1932, 0.6941, 0.8379], ["O", 0.4858, 0.9823, 0.6193], ["Sc", 0.9442, 0.21, 0.6297], ["O", 0.9715, 0.3193, 0.6816], ["O", 0.5952, 0.7371, 0.5978], ["O", 0.0256, 0.7936, 0.8866], ["O", 0.2994, 0.5131, 0.7882], ["O", 0.2602, 0.7238, 0.9279], ["Sc", 0.9359, 0.3927, 0.8018], ["Sc", 0.1425, 0.1907, 0.7986], ["O", 0.0695, 0.513, 0.8523], ["O", 0.6277, 0.5779, 0.7828], ["O", 0.0105, 0.3002, 0.9451], ["O", 0.4089, 0.3079, 0.9513], ["Sc", 0.5902, 0.8044, 0.8813], ["O", 0.7586, 0.2366, 0.6548], ["O", 0.4894, 0.1162, 0.6995], ["Sc", 0.7353, 0.388, 0.6179], ["O", 0.7845, 0.5794, 0.6008], ["O", 0.1891, 0.4885, 0.9321], ["O", 0.3162, 0.4358, 0.6047], ["O", 0.7213, 0.1807, 0.4997], ["O", 0.6371, 0.8, 0.6767], ["O", 0.6861, 0.0173, 0.6581], ["O", 0.4249, 0.7192, 0.78], ["Sc", 0.5941, 0.1704, 0.6494], ["O", 0.03, 0.5617, 0.6507], ["O", 0.6042, 0.8443, 0.8111], ["O", 0.8217, 0.5194, 0.8934], ["Sc", 0.1056, 0.9995, 0.6912], ["Ta", 0.7329, 0.5907, 0.8504], ["Sc", 0.7496, 0.157, 0.56], ["Sc", 0.6499, 0.442, 0.7384], ["O", 0.2147, 0.6845, 0.5931], ["O", 0.9493, 0.074, 0.6711], ["O", 0.5326, 0.4815, 0.5254], ["O", 0.9102, 0.0877, 0.5767], ["O", 0.8222, 0.146, 0.9151], ["O", 0.7052, 0.9722, 0.5679], ["O", 0.2528, 0.1134, 0.6582], ["Ta", 0.6559, 0.127, 0.9083], ["Sc", 0.8862, 0.2152, 0.7244], ["O", 0.7627, 0.8365, 0.7498], ["O", 0.1117, 0.2762, 0.6025], ["O", 0.643, 0.9674, 0.9014], ["O", 0.0707, 0.6458, 0.974], ["O", 0.3393, 0.9523, 0.9714], ["Ta", 0.4335, 0.894, 0.7966], ["Sc", 0.3049, 0.7411, 0.722], ["O", 0.6732, 0.3142, 0.8993], ["O", 0.0918, 0.0902, 0.7447], ["O", 0.0477, 0.9364, 0.5212], ["O", 0.8163, 0.4139, 0.9784], ["Sc", 0.0262, 0.3201, 0.5418], ["Sc", 0.6383, 0.6061, 0.5591], ["Sc", 0.2744, 0.3764, 0.7445], ["O", 0.0443, 0.4808, 0.518], ["O", 0.0604, 0.0522, 0.8324], ["Sc", 0.1422, 0.883, 0.8397], ["O", 0.1873, 0.7246, 0.5032], ["O", 0.2216, 0.9488, 0.8929], ["O", 0.9889, 0.5518, 0.7631], ["O", 0.1171, 0.3745, 0.7812], ["Sc", 0.8173, 0.9349, 0.6927], ["O", 0.1424, 0.1216, 0.9793], ["O", 0.3021, 0.2203, 0.7697], ["Sc", 0.2029, 0.5502, 0.6351], ["Sc", 0.8876, 0.9215, 0.5643], ["Ta", 0.1451, 0.5752, 0.7962], ["O", 0.5106, 0.0438, 0.7889], ["Sc", 0.9168, 0.6787, 0.6279], ["O", 0.9489, 0.311, 0.8643], ["Sc", 0.3855, 0.0389, 0.5669], ["O", 0.2238, 0.2695, 0.864], ["O", 0.4593, 0.3841, 0.7295], ["O", 0.5591, 0.5868, 0.7033], ["Sc", 0.4394, 0.4684, 0.6695], ["O", 0.4999, 0.7861, 0.9413], ["O", 0.2438, 0.3727, 0.6795], ["O", 0.2737, 0.9252, 0.7963], ["O", 0.5973, 0.1486, 0.9666]]}, "definitions": "The barrier for holes is the channel's valence edge less the insulator's, and that for electrons is the insulator's conduction edge less the channel's. By our own rule, the glass's valence edge passes over one filled level for every 20 anions, which in oxides usually puts it 0.2 to 0.7 eV under the highest, and with nitrogen can put it further. Its conduction edge passes over up to as many empty levels that are spread over fewer than ten atoms.", "run_times": ["r²SCAN and HSE06 on the channel's crystal in our DFT code (8 atoms): 44 s on 16 vCPUs (Intel Xeon).", "melt, quench and vibrations of the glass with PET-MAD, 6 runs (108 atoms): 968 to 3,310 s each on 4 vCPUs (AMD EPYC, Intel Xeon).", "r²SCAN relaxation of the glass in our DFT code, 6 runs (108 atoms): 245 to 1,300 s each on 16 vCPUs (AMD EPYC, Intel Xeon).", "levels of the glass in our DFT code, once with HSE06 and twice with dielectric-dependent PBE0, 6 runs (108 atoms): 256 to 630 s each on 16 vCPUs (AMD EPYC, Intel Xeon).", "melt and quench of the insulator on the channel with PET-MAD, 10 runs (228 atoms): 744 to 1,160 s each on 16 vCPUs (Intel Xeon).", "r²SCAN relaxation of the stack in our DFT code, 10 runs (228 atoms): 250 to 627 s each on 16 vCPUs (Intel Xeon)."]}